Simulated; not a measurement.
{"formula": "RuV4S8", "space_group": "P6_3/mmc", "property": "relaxed structure and formation energy", "method": {"name": "r²SCAN", "program": "dft", "known_error": "On magnetic metals in our tests, it missed measured formation enthalpies by 0.08 eV per atom and volumes by 2% on average. Its competing phases and elements may have used any of our builds. Put on one zero, their energies agreed within 0.13 meV per atom in nine of ten, but about one magnetic run in fifty ended in another state."}, "notes": ["A learned potential took the relaxation's first steps, and DFT finished it. No distortion of lower symmetry was looked for, except any that an order of spins or orbitals brings, so the crystal may be unstable against one.", "The hull is built from a list of measured and predicted phases of these elements, in the same method. Most of those were relaxed by a learned potential and then loosely by DFT, which in a few left the potential's cell as it was.", "In our tests the cohesive energies of 22 transition metals missed by 0.4 eV per atom on average, and a compound carries its elements' errors in proportion.", "The states at the Fermi level are averaged over about 0.1 eV.", "A label such as V1 counts that element's sites, in the structure's order.", "The formation energy is relative to hcp Ru, bcc V and orthorhombic S₈.", "Our list of phases has no other structure of this formula, so none was compared.", "Without a U, r²SCAN can turn an insulating sulfide or selenide with moments into a metal, as r²SCAN did GaV₄S₈ in our tests, though most such metals had no gap in HSE06 either."], "caution": "Some of these results are doubtful; see the notes after them.", "values": {"formation_energy_eV_per_atom": -1.032, "energy_above_hull_meV_per_atom": 82, "cohesive_energy_eV_per_atom": 4.77, "band_gap_eV": 0.0, "states_at_fermi_level_per_eV_per_atom": 0.24, "unenhanced_sommerfeld_coefficient_mJ_per_K2_per_mol_of_atoms": 0.56, "density_g_per_cm3": 4.51, "volume_Å3_per_atom": 15.91, "magnetic_order": "ferrimagnetic", "kind_of_order_is_decided_in_this_method": false, "net_moment_μB_per_formula_unit": 0.05, "dimensions_of_bonding": 3, "is_polar": false, "nearest_neighbours_Å": {"V–S": 2.32, "Ru–S": 2.37}, "neighbours": {"Ru": "6 S at 2.37 Å and 2 V at 2.92 Å [RuS₆ octahedron, angles 85 to 95°]", "V1": "6 S at 2.34 Å, 2 Ru at 2.92 Å and 6 V at 3.20 Å [VS₆ trigonal prism]", "V2": "6 S (2 at 2.32 and 4 at 2.38 Å) and 4 V (2 at 3.04 and 2 at 3.20 Å) [VS₆ trigonal prism]", "S1": "3 V at 2.32 Å", "S2": "3 V (1 at 2.34 and 2 at 2.38 Å) and 1 Ru at 2.37 Å"}, "lowest_mixture_of_other_formulas": [{"formula": "V5S8", "space_group": "C2/m", "share_of_atoms": 0.5, "formation_energy_eV_per_atom": -1.2, "structure_is_from": "the Materials Project"}, {"formula": "V3S4", "space_group": "C2/m", "share_of_atoms": 0.269, "formation_energy_eV_per_atom": -1.304, "structure_is_from": "the Materials Project"}, {"formula": "RuS2", "space_group": "Pa-3", "share_of_atoms": 0.231, "formation_energy_eV_per_atom": -0.703, "structure_is_from": "the Materials Project"}], "energy_above_that_mixture_meV_per_atom": 82}, "structure": {"cell": {"a": 6.398, "c": 11.674}, "sites": [["Ru", "2a", 0, 0, 0], ["V", "2b", 0, 0, 0.25], ["V", "6h", 0.4918, 0.9836, 0.25], ["S", "4f", "1/3", "2/3", 0.1207], ["S", "12k", 0.1664, 0.3328, 0.6269]], "relaxed_in": "r²SCAN", "before_relaxation": {"source": "a guess, made by putting other elements into a known structure and scaling its cell", "space_group": "P6_3/mmc", "cell": {"a": 6.256, "c": 11.539}, "sites": [["Ru", "2a", 0, 0, 0], ["V", "2b", 0, 0, 0.25], ["V", "6h", 0.4938, 0.9876, 0.25], ["S", "4f", "1/3", "2/3", 0.1203], ["S", "12k", 0.1675, 0.335, 0.6238]]}}, "notes_on_the_results": {"notes": ["Through its 6 S, Ru shares faces with 2 V, and corners with 12 V. Through its 6 S, V1 shares faces with 2 Ru, and edges with 6 V. Through its 6 S, V2 shares edges with 6 V, and corners with 4 Ru.", "The magnetic order is undecided, since the lowest states are too close to rank with confidence. DFT often gives a metal weak moments that the real one lacks, so this one's may not be real."]}, "run_times": {"relaxation_and_ground_state": ["The learned potential PET-OMat, first guess at the structure, which DFT may not use (26 atoms): 10 s on 4 vCPUs (AMD EPYC).", "r²SCAN single point, 3 runs (26 atoms): from 8 s (108 k-points, light settings) to 57 s (32 k-points, spin-polarised) on 4 vCPUs, summing to 86 s.", "r²SCAN single point, 13 runs: from 6 s (26 atoms, 108 k-points, spin-polarised, light settings) to 3.8 min (26 atoms, 320 k-points, spin-polarised) on 16 vCPUs, summing to 13 min.", "r²SCAN relaxation, 4 runs (26 atoms, spin-polarised): from 37 s (144 k-points, 4 steps) to 4.2 min (320 k-points, 5 steps) on 16 vCPUs, summing to 6.3 min.", "r²SCAN single point (52 atoms, 54 k-points, spin-polarised, light settings): 12 min on 16 vCPUs (Intel Xeon).", "r²SCAN single point with band energies (26 atoms, 320 k-points, bands at 118 k-points, spin-polarised): 2.3 min on 16 vCPUs (Intel Xeon).", "Together these used 8.9 vCPU-hours."]}}